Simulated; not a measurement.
{"fragment": "Mo((CH3)3CN)", "formula": "MoC4H9N", "face": "tetragonal MoSi₂(110)", "about": "Part of a network of reactions for the thermal atomic layer deposition of MoSi2 on itself. The slab was cut from the crystal at rev-vdW-DF2's lattice (a = 3.215, c = 7.867 Å), and is 6.8 Å thick, with its lowest 50% of atoms held and Mo and Si outermost. In rev-vdW-DF2 its surface energy is 8% above that of the lowest face that was tried, (112), at chemical potentials midway between those of the film's equilibria with its two neighbouring solids. In rev-vdW-DF2's tests of this slab with Cl, CO and an adatom, a finer k-mesh than the energies' moved an energy of adsorption by up to 0.005 eV (0.2%), a wider cell (where the site was the same) by 0.007 eV (0.3%), and more held layers by 0.04 eV (2.1%), where the percentages are of those energies' mean size. The film is taken to be this form of the crystal, though it may grow in another, or be amorphous.", "method": "Plane-wave PAW DFT. rev-vdW-DF2 made the structures and vibrations, from starts that learned potentials proposed, and r²SCAN+rVV10, optB88-vdW and RPBE are single points on those structures. optB88-vdW is close kin to rev-vdW-DF2, so their agreement shows little, and RPBE has no dispersion, so it binds large fragments too weakly. A star marks what is adsorbed. Each fragment is alone in its cell on a clean face, where a film that grows is crowded and rough. Energies are electronic, with no zero-point energy unless they say so. The slab is Mo28Si56, with its lowest 42 atoms held, in a cell of 1.25 nm² by 25 Å, with a dipole correction. Its k-mesh is 2×2 shifted for structures and 3×3 for energies, which are extrapolated from a Gaussian smearing of 0.2 eV. Each energy had a search for lower electronic states. rev-vdW-DF2's also tested for a magnet, and the other methods have spin only where it found one. Free molecules and solids were relaxed in rev-vdW-DF2 too, in cells and meshes of their own, and each method has one cutoff for them and the slab. Atoms count as bonded within 1.22 times the sum of their covalent radii plus 0.1 Å, and hollows of different stacking aren't told apart. Wavenumbers are with the slab held still, so by the reduced mass the stretch of a bond to one of its atoms is too low, by up to about half where that atom is much the lighter.", "search": "The learned potential PET-MAD relaxed 112 starts, which were made by docking it at random sites. It then tried 96 changes to the lowest. Another learned potential relaxed 144 more starts. DFT relaxed 5 of the proposed structures.", "known_errors": ["Against 9 binding energies of H, O and small molecules on Ru, Rh and Ir, derived from measurements, the mean absolute error was 0.33 eV (29% of the mean size) in rev-vdW-DF2, 0.49 (43%) in r²SCAN+rVV10, 0.33 (29%) in optB88-vdW and 0.29 (25%) in RPBE. In rev-vdW-DF2, all of them were too strong. RPBE's error is mostly that of NH₃ and two alkanes, which it binds too weakly or not at all. In rev-vdW-DF2, 7 differences between them of over 0.2 eV (0.61 on average) were 25% off, and 100% had the right sign. So rev-vdW-DF2 missed our pass mark (0.2 eV and 25%, with differences under 50% off and 85% right in sign). Trends between faces are barely tested. No measured case had a halogen, a precursor or a large ligand, or was on Mo or a compound.", "In all 26 whole reactions that were checked against tabulated enthalpies (of metal halides, carbonyls and RuO₄), all four methods put the way from the gaseous precursor to the film too far uphill, by a mean 1.6 to 1.9 eV a molecule (47% to 57% of the mean size). Their spread doesn't show this error, and how it's shared among the steps is unknown.", "A random 75 early fragments were searched again, about three times as hard and from another seed. In rev-vdW-DF2 that found a state over 0.1 eV lower (3% of a mean formation energy) in 6 of them, by at most 0.8 eV. The larger ones among them had had about 50 to 65 starts on PET-MAD, where later ones have 112."], "formation_energy_eV": {"reaction": "Mo(solid) + 4 CH4(g) + NH3(g) → Mo((CH3)3CN)* + 5 H2(g)", "rev-vdW-DF2": 3.29, "r²SCAN+rVV10": 3.71, "optB88-vdW": 3.14, "RPBE": 4.89, "range": "1.75 eV, 47% of their mean size (0.57 eV without RPBE)", "signs": "agree"}, "in_rev-vdW-DF2": {"bonded": "Mo to 2 Mo and 2 Si; N to 1 Mo", "bonds_to_the_slab_Å": {"Mo1–Si(s)": [2.35, 2.36], "Mo1–Mo(s)": [2.85, 2.92], "N15–Mo(s)": [2.02]}, "own_bonds_Å": {"Mo1–C2": 2.69, "C2–C6": 1.54, "C6–C7": 1.53, "C6–C11": 1.53, "Mo1–N15": 1.91, "C6–N15": 1.46}, "bader_charge_e": -0.35, "bader_charges_e": {"Mo1": 0.38, "C2": -0.05, "C6": 0.37, "C7": 0.02, "C11": 0.02, "N15": -1.09}, "work_function_eV": {"clean": 4.45, "with_it": 3.63}, "d_band_centre_of_the_bonded_atoms_when_clean_eV": -0.11, "largest_move_of_a_slab_atom_Å": 0.25, "wavenumbers_cm-1": "32 57 70 119 130 165 198 223 237 263 267 279 330 383 451 471 666 755 887 891 923 953 993 996 1170 1190 1193 1317 1339 1363 1414 1420 1424 1436 1446 1452 2832 2887 2932 2937 2998 3003 3007 3008 3011", "poses_and_their_eV_above_it_on_the_structures_mesh": [["Mo to 2 Mo and 2 Si; N to 1 Mo", 0.0], ["Mo to 2 Mo and 2 Si; N to 1 Mo", 0.03], ["Mo to 2 Mo and 2 Si; N to 1 Mo and 1 Si", 0.03]], "structure_Å": "Mo1 0.00 0.00 1.79; C2 -1.03 -0.28 4.27; H3 -0.16 -0.96 4.13; H4 -1.25 -0.30 5.35; H5 -0.74 0.78 4.05; C6 -2.23 -0.72 3.41; C7 -3.42 0.22 3.64; H8 -3.15 1.26 3.39; H9 -3.74 0.18 4.69; H10 -4.27 -0.08 3.01; C11 -2.61 -2.17 3.73; H12 -2.91 -2.26 4.78; H13 -3.45 -2.49 3.09; H14 -1.76 -2.84 3.54; N15 -1.79 -0.61 2.02; Si(s) -0.52 1.48 0.03; Si(s) 0.41 -1.45 0.00; Mo(s) 2.01 0.73 -0.08; Mo(s) -2.20 -0.79 0.05"}, "run_times": ["a search for a fragment's poses with the learned potential PET-MAD (99 atoms): 667 s on 16 vCPUs (Intel Xeon).", "relaxations with a learned potential, and not DFT (99 atoms): 22 s on one shared H100.", "rev-vdW-DF2 relaxation of a slab, 6 runs (84 to 99 atoms): 23 to 1,296 s each on 16 vCPUs (AMD EPYC, Intel Xeon).", "rev-vdW-DF2 single point on a slab, with a search for lower electronic states, 4 runs (84 to 99 atoms): 23 to 389 s each on 16 vCPUs (AMD EPYC, Intel Xeon).", "r²SCAN+rVV10 single point on a slab, with a search for lower electronic states, 2 runs (84 to 99 atoms): 89 to 145 s each on 16 vCPUs (AMD EPYC).", "optB88-vdW single point on a slab, with a search for lower electronic states, 2 runs (84 to 99 atoms): 34 to 59 s each on 16 vCPUs (AMD EPYC).", "RPBE single point on a slab, with a search for lower electronic states, 2 runs (84 to 99 atoms): 37 to 124 s each on 16 vCPUs (AMD EPYC, Intel Xeon).", "rev-vdW-DF2 force constants of an adsorbate by finite differences in the DFT code, 3 runs (99 atoms): 459 to 1,349 s each on 16 vCPUs (AMD EPYC, Intel Xeon)."]}